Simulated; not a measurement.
{"formula": "La4MnSn8", "space_group": "Pmm2", "property": "magnetic ground state among collinear orders", "method": {"name": "r²SCAN", "program": "dft", "known_error": "On metals of V to Ni other than oxides and halides in our tests, it told rightly whether a magnet has a net moment or is an antiferromagnet in 82 of 96, made strong magnets' net moments 14% too large on average, and gave moments to 13 of 22 that have no magnetic order. Its competing phases and elements may have used any of our builds. Put on one zero, their energies agreed within 0.13 meV per atom in nine of ten, but about one magnetic run in fifty ended in another state."}, "notes": ["The moments are spins alone, and a site's is that within a sphere whose radius is about 0.4 of its atom's shortest bond.", "The values with spin–orbit coupling rest on a further run, with no atom moved and the spins started along c. All the others leave it out.", "Plain r²SCAN's moments in the antiferromagnetic metals that we tested were about right where the measured ones are large, but 1 to 2 μB too high where those are about 2 μB or less. Plain r²SCAN also gives moments, small or large, to many metals that have no magnetic order."], "caution": "Some of these results are doubtful; see the notes after them.", "structure": {"cell": {"a": 4.48, "b": 4.622, "c": 18.133}, "sites": [["La", "1a", 0, 0, 0], ["La", "1b", 0, 0.5, 0.4912], ["La", "1c", 0.5, 0, 0.2055], ["La", "1d", 0.5, 0.5, 0.7037], ["Mn", "1a", 0, 0, 0.7815], ["Sn", "1a", 0, 0, 0.3514], ["Sn", "1a", 0, 0, 0.6359], ["Sn", "1b", 0, 0.5, 0.1583], ["Sn", "1b", 0, 0.5, 0.8607], ["Sn", "1c", 0.5, 0, 0.5327], ["Sn", "1c", 0.5, 0, 0.864], ["Sn", "1d", 0.5, 0.5, 0.0534], ["Sn", "1d", 0.5, 0.5, 0.345]], "relaxed_in": "r²SCAN", "starting_structure": "a calculated one from the Alexandria database"}, "values": {"magnetic_order": "antiferromagnetic", "kind_of_order_is_decided_in_this_method": true, "net_moment_μB_per_formula_unit": 0.0, "site_moments_μB": {"Mn": [3.81, -3.81]}, "with_spin_orbit": {"sizes_of_spin_moments_μB": {"Mn": 3.82}}, "without_it_on_the_same_k_points": {"sizes_of_spin_moments_μB": {"Mn": 3.82}}, "list_of_orders": [{"order": "the ground state's order (spins opposed in none of the Mn–Mn pairs at 4.49 Å, all at 4.61 Å and all at 18.14 Å)", "energy_meV_per_magnetic_atom": -37}, {"order": "spins opposed in none of the Mn–Mn pairs at 4.49 Å, all at 4.61 Å and none at 18.14 Å", "energy_meV_per_magnetic_atom": -30}, {"order": "spins opposed in all of the Mn–Mn pairs at 4.49 Å, none at 4.61 Å and none at 18.14 Å", "energy_meV_per_magnetic_atom": -16.1}, {"order": "spins opposed in all of the Mn–Mn pairs at 4.49 Å, none at 4.61 Å and all at 18.14 Å", "energy_meV_per_magnetic_atom": -15.4}, {"order": "parallel spins", "energy_meV_per_magnetic_atom": 0}]}, "ground_state": {"method": "r²SCAN", "program": "dft", "energy_above_hull_meV_per_atom": 28}, "notes_on_the_results": {"notes": ["By their coarse meshes of k-points, the list's energies can be several meV off.", "Spins are parallel out to 4.48 Å, and opposed in all of the Mn–Mn pairs at 4.62 Å and in all at 6.44 Å. The spins form alternating (011) layers, 4.5 Å apart.", "This is the lowest state found from eight collinear starts. The list's distances and energies, per Mn, are from rougher runs with fewer k-points, on the structure relaxed from parallel spins. With the two compared states relaxed and with the full k-points, this state lies 44 meV per Mn below parallel spins. The list leaves out further states, from −15.4 up."]}}